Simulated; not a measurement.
{"formula": "VAl", "space_group": "Pmma", "property": "relaxed structure and formation energy", "method": {"name": "r²SCAN", "program": "dft", "known_error": "On magnetic metals in our tests, it missed measured formation enthalpies by 0.08 eV per atom and volumes by 2% on average. Its competing phases and elements may have used any of our builds. Put on one zero, their energies agreed within 0.13 meV per atom in nine of ten, but about one magnetic run in fifty ended in another state."}, "notes": ["A learned potential took the relaxation's first steps, and DFT finished it. No distortion of lower symmetry was looked for, except any that an order of spins or orbitals brings, so the crystal may be unstable against one.", "The hull is built from a list of measured and predicted phases of these elements, in the same method. Most of those were relaxed by a learned potential and then loosely by DFT, which in a few left the potential's cell as it was.", "In our tests the cohesive energies of 22 transition metals missed by 0.4 eV per atom on average, and a compound carries its elements' errors in proportion.", "The states at the Fermi level are averaged over about 0.1 eV.", "The formation energy is relative to bcc V and fcc Al.", "r²SCAN can give a metal moments that are too large, or that the real one lacks, and can choose the wrong order."], "caution": "Some of these results are doubtful; see the notes after them.", "values": {"formation_energy_eV_per_atom": -0.272, "energy_above_hull_meV_per_atom": 79, "cohesive_energy_eV_per_atom": 4.4, "band_gap_eV": 0.0, "states_at_fermi_level_per_eV_per_atom": 0.61, "unenhanced_sommerfeld_coefficient_mJ_per_K2_per_mol_of_atoms": 1.43, "density_g_per_cm3": 4.51, "volume_Å3_per_atom": 14.34, "magnetic_order": "antiferromagnetic", "kind_of_order_is_decided_in_this_method": true, "net_moment_μB_per_formula_unit": 0.0, "dimensions_of_bonding": 3, "is_polar": false, "nearest_neighbours_Å": {"V–V": 2.59, "Al–Al": 2.65}, "neighbours": {"V": "4 V (2 at 2.59 and 2 at 2.69 Å) and 8 Al (2 at 2.72, 4 at 2.77 and 2 at 2.82 Å) [anticuboctahedron]", "Al": "4 Al (2 at 2.65 and 2 at 2.69 Å) and 8 V (2 at 2.72, 4 at 2.77 and 2 at 2.82 Å) [anticuboctahedron]"}, "lowest_mixture_of_other_formulas": [{"formula": "V3Al", "space_group": "Fm-3m", "share_of_atoms": 0.5, "formation_energy_eV_per_atom": -0.278, "structure_is_from": "our own calculations"}, {"formula": "VAl3", "space_group": "I4/mmm", "share_of_atoms": 0.5, "formation_energy_eV_per_atom": -0.336, "structure_is_from": "the Materials Project"}], "energy_above_that_mixture_meV_per_atom": 35}, "structure": {"cell": {"a": 4.418, "b": 2.686, "c": 4.835}, "sites": [["V", "2e", 0.25, 0, 0.1403], ["Al", "2f", 0.25, 0.5, 0.6522]], "relaxed_in": "r²SCAN", "before_relaxation": {"source": "a calculated one from the Open Quantum Materials Database", "space_group": "Pmma", "cell": {"a": 4.403, "b": 2.676, "c": 4.83}, "sites": [["V", "2e", 0.25, 0, 0.1361], ["Al", "2f", 0.25, 0.5, 0.6534]]}}, "notes_on_the_results": {"notes": ["The crystal lies 79 meV per atom above another structure of this formula, one from OQMD in space group P2_1/m. That structure has a formation energy of −0.351 eV per atom and 14.7 Å³ per atom, and is listed with 4 atoms in its primitive cell. On its own mesh of k-points, that structure's gap is zero in r²SCAN."]}, "run_times": {"relaxation_and_ground_state": ["The learned potential PET-OMat, first guess at the structure, which DFT may not use (4 atoms): 15 s on 4 vCPUs (AMD EPYC).", "r²SCAN single point, 19 runs: from 7 s (4 atoms, 160 k-points, spin-polarised) to 20 s (8 atoms, 300 k-points, spin-polarised, light settings) on 4 vCPUs (Intel Xeon), summing to 3.9 min.", "r²SCAN single point, 3 runs (8 atoms, spin-polarised): from 6 s (7×7×7 k-mesh, light settings) to 19 s (1,920 k-points) on 16 vCPUs (Intel Xeon), summing to 44 s.", "r²SCAN relaxation, 7 runs (spin-polarised): from 8 s (8 atoms, 336 k-points, 7 steps) to 23 s (4 atoms, 3,600 k-points, 5 steps) on 16 vCPUs (Intel Xeon), summing to 1.7 min.", "r²SCAN single point with band energies (8 atoms, 1,920 k-points, bands at 311 k-points, spin-polarised): 17 s on 16 vCPUs (Intel Xeon).", "Together these used 60 vCPU-minutes."]}}